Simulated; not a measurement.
{"formula": "GaVI4", "space_group": "P2/m", "property": "plasma frequency and Fermi velocity", "method": {"name": "r²SCAN+U+rVV10 (U = 1 eV on V)", "program": "The DFT code and BoltzTraP2 26.3.1", "known_error": "In our tests on 28 metals, its plasma frequencies missed the measured ones by 13% in the median and were mostly too high, most of all in the magnets Fe and FeSn, at 1.7 and 2.6 times the measured."}, "notes": ["BoltzTraP2 interpolated the bands from 391 irreducible k-points. The sums over the Fermi surface are at 300 K, without spin–orbit coupling. The plasma frequency is Drude's, unscreened. All electrons are taken to have one mean free path λ, which isn't calculated. Correlations that make electrons heavier are left out.", "These figures depend on the U, and this method can leave a real Mott insulator metallic.", "These are the figures of the magnetic order that is given, and can change much with that order.", "The remaining notes are on the crystal's structure and ground state.", "r²SCAN+U+rVV10 can choose the wrong magnetic order, or give one to a crystal that really has none."], "caution": "Some of these results are doubtful; see the notes after them.", "structure": {"cell": {"a": 6.725, "b": 4.108, "c": 7.249, "beta": 91.37}, "sites": [["Ga", "1a", 0, 0, 0], ["V", "1f", 0, 0.5, 0.5], ["I", "2m", 0.2385, 0, 0.3447], ["I", "2n", 0.2474, 0.5, 0.8208]], "relaxed_in": "r²SCAN+U+rVV10 (U = 1 eV on V)", "starting_structure": "a calculated one from the Alexandria database"}, "values": {"plasma_frequency_eV": 0.82, "rms_fermi_velocity_1e5_m_per_s": 1.82, "resistivity_times_mean_free_path_1e-16_ohm_m2": 141, "lowest_plasma_frequency_eV": 0.14, "highest_plasma_frequency_eV": 1.08, "resistivity_times_mean_free_path_along_best_axis_1e-16_ohm_m2": 83.4, "resistivity_times_mean_free_path_along_worst_axis_1e-16_ohm_m2": null}, "ground_state": {"method": "r²SCAN+U+rVV10", "program": "dft", "energy_above_hull_meV_per_atom": 68, "magnetic_order": "antiferromagnetic", "kind_of_order_is_decided_in_this_method": false}, "notes_on_the_results": {"notes": ["The plasma frequency is 1.08 eV along c, 0.91 along b and 0.14 along a, with a root mean square of 0.82. On their own k-mesh, these sums have 0.26 states per eV and atom at the Fermi level.", "The resistivity times λ is 83.4 × 10⁻¹⁶ Ω m² along c, 111 along b and 3600 along a, with a harmonic mean of 141. A product of over 999 isn't given as a value, since it is only rough, and the k-mesh's noise can make it far too low.", "A plasma frequency under 0.2 eV may be mostly the k-mesh's noise.", "In this method it has few carriers, whose number rests on a slight overlap of the bands, so these figures are only rough.", "The remaining notes are on the crystal's structure and ground state.", "The magnetic order is undecided, since the lowest states are too close to rank with confidence.", "The crystal comes out as a metal with its U, which suits insulators: a U favours moments, and an order of charges or orbitals that would open a gap can be missed."]}, "run_times": {"this_property": ["r²SCAN+U+rVV10 single point with band energies, 5 runs (12 atoms, 224 k-points, spin-polarised): from 43 s (bands at 59 k-points) to 1.7 min (bands at 391 k-points) on 16 vCPUs (Intel Xeon), summing to 6.6 min.", "BoltzTraP2, band interpolation and Boltzmann transport, 3 runs (12 atoms, 4 bands): from 2 s (59 irreducible k-points) to 3 s (391 irreducible k-points) on 4 vCPUs (AMD EPYC), summing to 7 s.", "Together these used 1.8 vCPU-hours."]}}